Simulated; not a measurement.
{"formula": "Ba2Pd4SbAs3", "space_group": "P-4m2", "property": "relaxed structure and formation energy", "method": {"name": "r²SCAN", "program": "dft", "known_error": "On compounds other than oxides and halides in our tests, it missed measured formation enthalpies by 0.06 eV per atom and volumes by 1.6% on average. Its competing phases and elements may have used any of our builds. Put on one zero, their energies agreed within 0.13 meV per atom in nine of ten, but about one magnetic run in fifty ended in another state."}, "notes": ["A learned potential took the relaxation's first steps, and DFT finished it. No distortion of lower symmetry was looked for, except any that an order of spins or orbitals brings, so the crystal may be unstable against one.", "The values with spin–orbit coupling rest on a further run, with no atom moved. All the others leave it out.", "The hull is built from a list of measured and predicted phases of these elements, in the same method. Most of those were relaxed by a learned potential and then loosely by DFT, which in a few left the potential's cell as it was.", "In our tests the cohesive energies of 22 transition metals missed by 0.4 eV per atom on average, and a compound carries its elements' errors in proportion.", "The states at the Fermi level are averaged over about 0.1 eV.", "A label such as Pd1 counts that element's sites, in the structure's order.", "Our list of phases has no other structure of this formula, so none was compared."], "structure": {"cell": {"a": 4.585, "c": 10.451}, "sites": [["Ba", "2g", 0, 0.5, 0.2411], ["Pd", "1a", 0, 0, 0], ["Pd", "1b", 0.5, 0.5, 0], ["Pd", "2g", 0, 0.5, 0.6294], ["Sb", "1c", 0.5, 0.5, 0.5], ["As", "1d", 0, 0, 0.5], ["As", "2g", 0, 0.5, 0.8793]], "relaxed_in": "r²SCAN", "before_relaxation": {"source": "a calculated one from the Alexandria database", "space_group": "P-4m2", "cell": {"a": 4.61, "c": 10.559}, "sites": [["Ba", "2g", 0, 0.5, 0.2406], ["Pd", "1a", 0, 0, 0], ["Pd", "1b", 0.5, 0.5, 0], ["Pd", "2g", 0, 0.5, 0.6301], ["Sb", "1c", 0.5, 0.5, 0.5], ["As", "1d", 0, 0, 0.5], ["As", "2g", 0, 0.5, 0.878]]}}, "values": {"formation_energy_eV_per_atom": -0.816, "energy_above_hull_meV_per_atom": 40, "cohesive_energy_eV_per_atom": 3.98, "band_gap_eV": 0.0, "states_at_fermi_level_per_eV_per_atom": 0.54, "unenhanced_sommerfeld_coefficient_mJ_per_K2_per_mol_of_atoms": 1.26, "density_g_per_cm3": 7.91, "volume_Å3_per_atom": 21.97, "magnetic_order": "none", "formation_energy_with_spin_orbit_eV_per_atom": -0.813, "band_gap_with_spin_orbit_eV": 0.0, "states_at_fermi_level_with_spin_orbit_per_eV_per_atom": 0.54, "dimensions_of_bonding": 3, "is_polar": false, "nearest_neighbours_Å": {"Pd–As": 2.61, "Pd–Sb": 2.66, "Ba–Pd": 3.41}, "neighbours": {"Ba": "8 Pd (4 at 3.41 and 4 at 3.51 Å), 6 As (4 at 3.48 and 2 at 3.55 Å) and 2 Sb at 3.55 Å [1 more As at 3.78 Å]", "Pd1 and Pd2": "4 As at 2.62 Å, 4 Pd at 3.24 Å and 4 Ba at 3.41 Å [PdAs₄ tetrahedron, angles 103 to 122°]", "Pd3": "3 As (1 at 2.61 and 2 at 2.66 Å), 2 Sb at 2.66 Å and 4 Ba at 3.51 Å", "Sb": "4 Pd at 2.66 Å, 4 As at 3.24 Å and 4 Ba at 3.55 Å", "As1": "4 Pd at 2.66 Å, 4 Sb at 3.24 Å and 4 Ba at 3.55 Å", "As2": "5 Pd (1 at 2.61 and 4 at 2.62 Å) and 4 Ba at 3.48 Å"}, "lowest_mixture_of_other_formulas": [{"formula": "BaPd2As2", "space_group": "I4/mmm", "share_of_atoms": 0.75, "formation_energy_eV_per_atom": -0.852, "structure_is_from": "the Materials Project"}, {"formula": "BaPd2Sb2", "space_group": "P4/nmm", "share_of_atoms": 0.25, "formation_energy_eV_per_atom": -0.866, "structure_is_from": "the Materials Project"}], "energy_above_that_mixture_meV_per_atom": 40}, "notes_on_the_results": {"notes": ["Through its 6 As, Ba shares faces with 2 Ba, edges with 2 Ba, 9 Pd and 2 Sb, and corners with 8 Ba (Ba–As–Ba 126 to 138°), 10 Pd and 4 Sb. Through their 4 As, Pd1 and Pd2 each share edges with 4 Ba and 4 Pd, and corners with 8 Ba and 8 Pd (Pd–As–Pd 119 to 122°). Through its 3 As, Pd3 shares edges with 5 Ba and 2 Sb, and corners with 2 Ba, 10 Pd (Pd–As–Pd 105 to 119°) and 4 Sb. Through its 4 As, Sb shares edges with 4 Ba, 4 Pd and 4 Sb, and corners with 8 Ba, 8 Pd and 4 Sb (Sb–As–Sb 180°).", "The formation energy is relative to bcc Ba, fcc Pd (ferromagnetic in r²SCAN, unlike the real metal; the moments lower that metal by about 10 meV per Pd atom), rhombohedral Sb and black As (not its usual form).", "No lower state came from starting with parallel or opposed spins."]}, "run_times": {"relaxation_and_ground_state": ["The learned potential PET-MAD, first guess at the structure, which DFT may not use (10 atoms): 12 s on 4 vCPUs (AMD EPYC).", "r²SCAN single point, 8 runs: from 15 s (10 atoms, 144 k-points, light settings) to 2.5 min (20 atoms, 72 k-points, spin-polarised, light settings) on 4 vCPUs (Intel Xeon), summing to 7.2 min.", "r²SCAN single point, 2 runs (20 atoms, 72 k-points, spin-polarised, light settings): 21 to 24 s each on 16 vCPUs (AMD EPYC).", "r²SCAN relaxation (10 atoms, 192 k-points, 4 steps): 7 s on 16 vCPUs (AMD EPYC).", "r²SCAN single point with band energies (10 atoms, 196 k-points, bands at 121 k-points): 18 s on 16 vCPUs (Intel Xeon).", "r²SCAN single point with density of states (10 atoms, 147 k-points, 1,176-point k-mesh for the density of states): 12 s on 16 vCPUs (AMD EPYC).", "r²SCAN+SOC single point with density of states (10 atoms, 147 k-points, 1,176-point k-mesh for the density of states): 35 s on 16 vCPUs (AMD EPYC).", "Together these used 61 vCPU-minutes."]}}